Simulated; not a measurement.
{"property": "capture of carriers at a defect's level", "host": "Hf₀.₅Zr₀.₅O₂ in hafnia's polar orthorhombic form, with Hf and Zr in alternate (001) planes", "formula": "HfZrO4", "space_group": "Pc", "defect": "S on a site of O", "symbol": "S_O", "level": "(+3/+2)", "lies_on": "site 2 of O's 4 kinds (2 Hf and 1 Zr at a mean 2.11 Å in the crystal)", "method": "Every value is calculated by DFT, and not measured, in our plane-wave PAW DFT code. Each is under its method's name: the screened hybrid HSE06; DD-r²SCAN, which is r²SCAN with a share of 1/ε∞ = 0.205 of unscreened exact exchange; the middle-range hybrid HISS; or plain r²SCAN, whose gap is too narrow. The cell has 144 sites, on r²SCAN's lattice, with one mean-value k-point and smooth cutoffs centred on 510 eV (HSE06 and HISS) and 540 eV (DD-r²SCAN and r²SCAN). Each charge's start came from a search of many sites, shapes and spins in r²SCAN and HSE06. HSE06 relaxed those starts. To find two states that a downhill path joins, one charge's structure is then given the other charge and relaxed. Each method relaxed both states at those spins, and followed each along the line through the minima, with closed shells kept unpolarised. Lower electronic states were searched for at both minima's structures, and not at the other points. The points take a looser SCF tolerance than the default, which moved a test's energy by under 0.2 meV. Where the carrier leaves its orbital on the defect, the difference of the two curves is extended as a straight line. Levels have Kumagai and Oba's correction (Phys. Rev. B 89, 195205), and count from that method's own band edges. The ions beyond the cell are added, as a second vibration that a point charge displaces, to the relaxation energies, Huang–Rhys factors, light, barriers and cross-sections. Cross-sections follow Alkauskas, Yan and Van de Walle (Phys. Rev. B 90, 075202), on each method's anharmonic curves. All take HSE06's electron–phonon coupling with the bands within 26 meV of the edge, uncorrected for the cell's charge, and a point charge's Sommerfeld factor at HSE06's harmonic mean mass. That analysis is by our own code. There is no spin–orbit coupling, dispersion term, vibrational entropy or narrowing of the gap by vibrations.", "lab_check": {"result": "This kind missed most of the marks that were set before it was compared with measurements. Only its levels passed. The figures are HSE06's, mostly for Si, Ge and GaN, and no gate oxide or silicon nitride was checked.", "levels": "Passed in HSE06 and DD-r²SCAN, and missed in the other two. 55 of 57 were found, and missed by 0.13 eV on average (10% of the gap), and by up to 0.67. DD-r²SCAN's missed by 0.13, HISS's by 0.18 and r²SCAN's by 0.28. Differences within a host missed by 0.14 eV, which is 90% of their mean size, though those over 0.2 eV had the right sign in 93% of pairs. The only three in oxides (Ga₂O₃ and ZnO) were all about 0.4 eV too shallow (34 to 71% of their depth). HSE06's gaps of GaN and AlN are 8% too narrow, and the other hybrids' 5 to 16% too wide. Oxides' gaps may be further off.", "relaxation_energies": "Missed. 20 were too large by 0.17 eV on average (53% of the measured mean), as an offset and not a factor, and the other hybrids' were larger still. In GaN about 0.07 eV of that comes from how the measured ones are defined. Changes within a host were good to 28%, and those over 0.1 eV had the right sign in 96% of pairs. Ten phonon energies were 37% too low, largely as they leave out the ions beyond the cell.", "light": "Missed. All 16 energies were too low, by 0.45 eV on average (17%; DD-r²SCAN's missed by 12% and HISS's by 11%) and by up to 1.3 in ZnO, though changes over 0.2 eV within a host all had the right sign. Ten widths in GaN were within 11% on average, but their order was unreliable.", "cross_sections": "Missed badly. 30 of 44 got a value. The 16 that release under three times their relaxation energy were off by a median factor of 10, and by up to 10⁵. The other 14 were off by a median factor of about 6,000, and by up to 10¹⁰ or more, nearly all too low, as were all 7 at attractive centres.", "barriers": "Missed. The cross-sections' own had a value for only 11, which missed by 0.02 eV on average, or as much as their size. Of the 16 classical barriers on the curves, 8 were under 0.1 eV, and the rest were 0.12 to 2.3 eV. So a high barrier or a small cross-section here doesn't show that the real capture is slow."}, "known_error": "A random sample, of 69 levels of 25 defects, was repeated in HSE06 in a cell about twice as large, at one k-point. In gaps over 2 eV the levels moved by 0.3% of the gap on average, the relaxation energies by 1.5% of their mean and the barriers by 5% of theirs. In narrower gaps those were 1.3%, 7% and 27%, the last mostly in a few cases. Cross-sections typically moved under twofold, but at worst by over 10⁵ (in Ge). By the later, fuller set of those repeats, about one in nine distances between the minima, and one in seven Huang–Rhys factors, moved by 10% or more. Searching 26 crossings in all coordinates changed their barriers by about 20% of their mean, and lowered 5 by over 0.1 eV. In a small cell, VASP's HSE06 repeated 172 sums of the two relaxation energies to 0.3% of their mean in the wider gaps, and to 0.5% in the narrower. In one more it ended in another electronic state, and was 55% higher. A barrier that rests on an extended curve is rough. Searching 47 defects again, with three times the random moves, found a state that was over 0.1 eV lower at 5 of their 154 stable charges (3%), all in oxides.", "definitions": "Q is the mass-weighted distance along the straight line from the higher charge's minimum (x = 0) to the lower's (x = 1). A charge's relaxation energy is its energy at the other's structure above its own minimum. Its phonon energy is from the cell's curvature along Q about that minimum, and its Huang–Rhys factor counts the phonons in its relaxation. A barrier on the curves is the least classical energy at which the two states meet, with the carrier at its band's edge. Tunnelling or a crossing off the line can make a real activation energy far lower, and a repulsive centre's field adds to it. Marcus's is (released − λ)²/4λ, for the mean relaxation energy λ, where the two are within twofold. A capture is inverted if it releases more than the final charge's relaxation energy. Light's energies are vertical ones, between the level and that band's edge. They're given where they lie in the gap and both charges keep the carrier on the defect, and don't show that it glows. A width is at half height, for a Gaussian. It takes one vibration along the line for all those in the cell, and so is narrower than they would give wherever soft and stiff ones both take part. A cross-section is for direct capture by many phonons alone, into one final structure, and is the coefficient over √(3kT/m), with the density-of-states mass. It leaves out capture through excited or hydrogen-like states, other vibrations, Auger capture and light, so a real one can be far larger. The carrier is taken to be in its band, though many oxides trap holes by themselves. A host's atom between the sites, with an empty site beside it, has sometimes just swung aside by about 1 Å, with its bonds whole. A small v is a vacancy.", "notes_with_values_in_HSE06_unless_they_name_another_method": ["In this host HSE06 traps a hole with no defect, about 0.35 eV from its band's edge. So a defect binds one only by as much as its level is deeper than that.", "Some of these results are doubtful; see the notes after them."], "band_gap_eV": {"HSE06": 5.62, "DD-r²SCAN": 6.33, "HISS": 6.49, "r²SCAN": 4.47}, "level_above_valence_band_eV": {"HSE06": 0.86, "DD-r²SCAN": 1.18, "HISS": 1.29, "r²SCAN": 0.15}, "distance_between_the_minima_u½Å": {"HSE06": 3.2, "DD-r²SCAN": 3.25, "HISS": 3.26, "r²SCAN": 3.06}, "longest_move_of_an_atom_Å": {"HSE06": 0.28, "DD-r²SCAN": 0.29, "HISS": 0.29, "r²SCAN": 0.27}, "part_of_each_relaxation_energy_from_ions_beyond_the_cell_eV": 0.29, "states": [{"charge": 3, "net_spin_μB": 1, "structure_in_HSE06": "One S lies 0.97 Å from a 3-fold site of O, with 2 O at 1.63 to 2.06 Å, 1 Zr at 2.46 Å and 3 Hf at 2.51 to 3.03 Å.", "relaxation_is_a_rough_one_from_an_extended_curve_in": "r²SCAN", "relaxation_energy_eV": {"HSE06": 1.17, "DD-r²SCAN": 1.2, "HISS": 1.27, "r²SCAN": 1.16}, "phonon_energy_meV": {"HSE06": 31, "DD-r²SCAN": 31, "HISS": 32, "r²SCAN": 29}, "Huang_Rhys_factor": {"HSE06": 32.0, "DD-r²SCAN": 33.0, "HISS": 34.0, "r²SCAN": 34.0}}, {"charge": 2, "net_spin_μB": 0, "structure_in_HSE06": "One S lies 0.77 Å from a 3-fold site of O, with 1 O at 1.68 Å, 3 Hf at 2.36 to 3.12 Å and 2 Zr at 2.49 to 3.16 Å.", "relaxation_energy_eV": {"HSE06": 1.67, "DD-r²SCAN": 1.74, "HISS": 1.84, "r²SCAN": 1.47}, "phonon_energy_meV": {"HSE06": 33, "DD-r²SCAN": 33, "HISS": 34, "r²SCAN": 32}, "Huang_Rhys_factor": {"HSE06": 46.0, "DD-r²SCAN": 47.0, "HISS": 49.0, "r²SCAN": 41.0}}], "electron_capture": {"reaction": "S_O(+3) + e⁻ → S_O(+2)", "centre": "attractive", "energy_released_eV": {"HSE06": 4.76, "DD-r²SCAN": 5.15, "HISS": 5.21, "r²SCAN": 4.32}, "barrier_rests_on_an_extended_curve_in": "HSE06, DD-r²SCAN, HISS and r²SCAN", "Marcus's_barrier_eV": {"HSE06": 1.97, "DD-r²SCAN": 2.31, "HISS": 2.13, "r²SCAN": 1.71}, "emitted_light_eV": {"HSE06": 3.09, "DD-r²SCAN": 3.41, "HISS": 3.36, "r²SCAN": 2.84}, "its_width_at_0_K_eV": {"HSE06": 0.65, "DD-r²SCAN": 0.67, "HISS": 0.69, "r²SCAN": 0.62}, "absorbed_light_that_frees_the_carrier_eV": {"HISS": 6.48}, "doubts_on_the_cross_section": "An attractive centre often captures much faster through its hydrogen-like states.", "direct_multiphonon_cross_section_at_300_K_cm²": {"HSE06": "under 1e-24", "DD-r²SCAN": "under 1e-24", "HISS": "under 1e-24", "r²SCAN": "under 1e-24"}, "in_HSE06": {"coupling_eV_per_u½Å": 0.0045, "coupling_taken_at": "S_O(+3)", "Sommerfeld_factor_at_300_K": 28.0}}, "hole_capture": {"reaction": "S_O(+2) + h⁺ → S_O(+3)", "centre": "repulsive", "energy_released_eV": {"HSE06": 0.86, "DD-r²SCAN": 1.18, "HISS": 1.29, "r²SCAN": 0.15}, "barrier_rests_on_an_extended_curve_in": "HSE06, DD-r²SCAN, HISS and r²SCAN", "barrier_on_the_curves_eV": {"HSE06": 0.04, "DD-r²SCAN": 0.0, "HISS": 0.0}, "Marcus's_barrier_eV": {"HSE06": 0.05, "DD-r²SCAN": 0.01, "HISS": 0.01, "r²SCAN": 0.26}, "absorbed_light_that_frees_the_carrier_eV": {"HSE06": 2.53, "DD-r²SCAN": 2.92, "HISS": 3.13, "r²SCAN": 1.62}, "doubts_on_the_cross_section": "The coupling along the line is very weak, as it is where symmetry forbids it, so other vibrations, or a band just past the edge, may carry the capture.", "direct_multiphonon_cross_section_at_300_K_cm²": {"HSE06": 7.5e-22, "DD-r²SCAN": 2.8e-21, "HISS": 3e-21, "r²SCAN": "under 1e-24"}, "its_range_among_the_hybrids_in_decades": 0.6, "in_HSE06": {"coupling_eV_per_u½Å": 0.0005, "coupling_taken_at": "S_O(+3)", "Sommerfeld_factor_at_300_K": 0.00048, "coefficient_at_300_K_cm³_per_s": 5.5e-15, "cross_section_cm²": {"150 K": 5.7e-23, "450 K": 2.5e-21}, "its_activation_energy_near_300_K_eV": 0.08}}, "agreement_between_methods": {"the_level_lies": {"in the gap's lower half": "HSE06, DD-r²SCAN, HISS and r²SCAN"}, "the_lower_barrier_on_the_curves_is": {"the hole's": "HSE06, DD-r²SCAN, HISS and r²SCAN"}, "the_electron's_capture_is": {"inverted": "HSE06, DD-r²SCAN, HISS and r²SCAN"}, "the_hole's_capture_is": {"not inverted": "HSE06, DD-r²SCAN and r²SCAN", "inverted": "HISS"}, "range_of_λ_among_the_hybrids_as_percent_of_its_mean": 10}, "atoms_in_HSE06": {"orbital_that_takes_the_carrier": "By Löwdin's projections at x = 0.5 and one k-point, which can make like atoms differ, it has 41% on S1 (mostly p), 23% on O2 (mostly p), 9% on Hf1 (mostly d) and 6% on O1 (mostly p), and 3% on the half of the atoms that is furthest from the defect.", "bonds_and_near_distances_that_change_most_Å_from_+3_to_+2": ["S1–O2 2.06 → 2.50", "Zr2–O2 2.365 → 2.174", "Hf2–S1 2.965 → 3.117", "Hf1–S1 2.510 → 2.362", "Hf4–S1 3.160 → 3.306", "Hf3–S1 3.033 → 2.905", "Zr1–O2 2.296 → 2.207"], "columns": "atom | place at x = 0, in Å from the defect's middle | move to x = 1, in Å | moments at x = 0 and 1, in μB | Bader charges likewise", "nearest_atoms": ["S1 | 0.00 0.00 0.00 | -0.18 0.20 0.07 | 0.39 0.00 | 0.35 -0.10", "O1 | 1.43 0.79 -0.01 | -0.03 0.00 0.03 | 0.05 0.00 | -1.30 -1.25", "O2 | 1.02 -1.66 -0.68 | 0.06 -0.13 -0.08 | 0.28 0.00 | -1.20 -1.37", "Zr1 | -0.37 -0.79 -2.30 | 0.06 -0.04 0.10 | 0.01 0.00 | 2.64 2.65", "Hf1 | -0.03 2.38 0.81 | 0.00 0.07 -0.03 | 0.11 0.00 | 2.67 2.64", "O3 | -1.61 -1.83 -0.71 | -0.01 -0.10 0.01 | 0.02 0.00 | -1.37 -1.39", "O4 | 0.48 1.10 2.48 | -0.03 0.04 0.06 | 0.01 0.00 | -1.35 -1.35", "O5 | 0.55 0.96 -2.71 | 0.01 -0.02 0.00 | 0.00 0.00 | -1.35 -1.35", "Hf2 | 2.76 -0.85 0.68 | -0.06 -0.01 -0.06 | 0.01 0.00 | 2.76 2.77", "Hf3 | -2.84 -0.82 0.69 | 0.02 -0.03 0.00 | 0.00 0.00 | 2.75 2.74", "Hf4 | -0.03 -3.10 0.63 | 0.01 0.04 -0.06 | 0.00 0.00 | 2.79 2.79", "Zr2 | 2.31 -3.15 -1.98 | -0.01 0.02 0.02 | 0.02 0.00 | 2.75 2.75"]}, "curves_in_HSE06": {"columns": "x | Q in u½Å | the cell's energy in eV above its own minimum, of S_O(+3) | of S_O(+2). Brackets mark a point that the curve leaves out, as one charge's electrons are changing their state there or before it, and a dash one that wasn't obtained.", "points": ["-1.38 | -4.40 | 2.737 | (7.227)", "-1.05 | -3.36 | 1.434 | (5.598)", "-0.70 | -2.24 | 0.610 | 4.003", "-0.36 | -1.15 | 0.155 | 2.578", "0.00 | 0.00 | 0.000 | 1.381", "0.25 | 0.80 | 0.069 | 0.766", "0.50 | 1.60 | 0.265 | 0.335", "0.75 | 2.40 | 0.562 | 0.083", "1.00 | 3.20 | (0.880) | 0.000", "1.32 | 4.23 | (1.178) | 0.136", "1.68 | 5.38 | (1.724) | 0.598", "2.05 | 6.54 | – | 1.403", "2.42 | 7.75 | – | 2.608"]}, "host_crystal": {"primitive_cell_Å": ["0.0000 5.0511 0.0000", "-0.0077 0.0000 5.0781", "5.2654 0.0000 -0.0080"], "supercell_matrix": [[-2, 1, -1], [1, -2, -1], [-1, -2, 1]], "nearest_image_Å": 12.5, "means_over_directions_in_r²SCAN": {"optical_permittivity": 4.88, "static_permittivity": 23.6, "mean_longitudinal_optical_phonon_meV": 83}, "masses_of_one_band_and_valley_in_HSE06": {"electron": {"density_of_states": 1.8, "harmonic_mean": 1.8}, "hole": {"density_of_states": 2.5, "harmonic_mean": 1.7}}}, "notes_on_the_results": {"notes_with_values_in_HSE06_unless_they_name_another_method": ["S_O(+3) is never the lowest charge (a negative U), by at least 1.00 eV: +6 and +2 are equal at 1.68 eV from the valence band's edge, though their lowest states and its own aren't all on one kind of site.", "This S_O(+2) lies 0.18 eV above the lowest that was found at that charge, and so is metastable. The level between the two charges' lowest states is at 0.68 eV from the valence band's edge.", "In HSE06, DD-r²SCAN and HISS the carrier changes its orbital on the defect between the minima. The curves keep to one orbital, so barriers beyond that change are less sure."]}, "run_times": ["HSE06 relaxation and search for lower electronic states in our DFT code, 4 runs (144 atoms): 28 to 41 s each on one H100.", "HSE06 in our DFT code: both charges' relaxations, the points of both curves, and the searches for lower electronic states (144 atoms): 208 s on one H100.", "HSE06 relaxation of the perfect supercell, and band edges in the primitive cell, in our DFT code (144 atoms): 24 s on one H200.", "HSE06 electron–phonon couplings with the band edges in our DFT code (144 atoms): 164 s on one H100.", "DD-r²SCAN in our DFT code: both charges' relaxations, the points of both curves, and the searches for lower electronic states (144 atoms): 305 s on one H100.", "DD-r²SCAN relaxation of the perfect supercell, and band edges in the primitive cell, in our DFT code (144 atoms): 24 s on one H200.", "HISS in our DFT code: both charges' relaxations, the points of both curves, and the searches for lower electronic states (144 atoms): 274 s on one H100.", "HISS relaxation of the perfect supercell, and band edges in the primitive cell, in our DFT code (144 atoms): 34 s on one H200.", "r²SCAN in our DFT code: both charges' relaxations, the points of both curves, and the searches for lower electronic states (144 atoms): 981 s on 32 vCPUs (AMD EPYC 9755).", "r²SCAN relaxation of the perfect supercell, and band edges in the primitive cell, in our DFT code (144 atoms): 17 s on 32 vCPUs (AMD EPYC)."]}